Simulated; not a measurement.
{"fragment": "SiHBr3", "formula": "SiHBr3", "face": "tetragonal MoSi₂(112)", "about": "Part of a network of reactions for the thermal atomic layer deposition of MoSi2 on itself. The slab was cut from the crystal at rev-vdW-DF2's lattice (a = 3.215, c = 7.867 Å), and is 8.3 Å thick, with its lowest 57% of atoms held and Si outermost. In rev-vdW-DF2 it had the lowest surface energy of 19 endings of 9 low-index faces that aren't polar, each in its smallest cell, at chemical potentials midway between those of the film's equilibria with its two neighbouring solids. In rev-vdW-DF2's tests of this slab with Cl, CO and an adatom, a finer k-mesh than the energies' moved an energy of adsorption by up to 0.02 eV (1.8%), a wider cell (where the site was the same) by 0.03 eV (2.3%), and more held layers by 0.09 eV (7.4%), where the percentages are of those energies' mean size. Its outer atoms shift off their symmetric places, in patterns that lie within 0.02 eV a cell of one another. The film is taken to be this form of the crystal, though it may grow in another, or be amorphous.", "method": "Plane-wave PAW DFT. rev-vdW-DF2 made the structures and vibrations, from starts that learned potentials proposed, and r²SCAN+rVV10, optB88-vdW and RPBE are single points on those structures. optB88-vdW is close kin to rev-vdW-DF2, so their agreement shows little, and RPBE has no dispersion, so it binds large fragments too weakly. A star marks what is adsorbed. Each fragment is alone in its cell on a clean face, where a film that grows is crowded and rough. Energies are electronic, with no zero-point energy unless they say so. The slab is Mo24Si60, with its lowest 48 atoms held, in a cell of 1.24 nm² by 27.5 Å, with a dipole correction. Its k-mesh is 2×2 shifted for structures and 3×3 for energies, which are extrapolated from a Gaussian smearing of 0.2 eV. Each energy had a search for lower electronic states. rev-vdW-DF2's also tested for a magnet, and the other methods have spin only where it found one. Free molecules and solids were relaxed in rev-vdW-DF2 too, in cells and meshes of their own, and each method has one cutoff for them and the slab. Atoms count as bonded within 1.22 times the sum of their covalent radii plus 0.1 Å, and hollows of different stacking aren't told apart. Wavenumbers are with the slab held still, so by the reduced mass the stretch of a bond to one of its atoms is too low, by up to about half where that atom is much the lighter.", "search": "The learned potential PET-MAD relaxed 112 starts, which were made by bringing the free molecule down onto the face, so a form that lies behind a barrier isn't among them. It then tried 64 changes to the lowest. Another learned potential relaxed 144 more starts. DFT relaxed 5 of the proposed structures.", "known_errors": ["Against 9 binding energies of H, O and small molecules on Ru, Rh and Ir, derived from measurements, the mean absolute error was 0.33 eV (29% of the mean size) in rev-vdW-DF2, 0.49 (43%) in r²SCAN+rVV10, 0.33 (29%) in optB88-vdW and 0.29 (25%) in RPBE. In rev-vdW-DF2, all of them were too strong. RPBE's error is mostly that of NH₃ and two alkanes, which it binds too weakly or not at all. In rev-vdW-DF2, 7 differences between them of over 0.2 eV (0.61 on average) were 25% off, and 100% had the right sign. So rev-vdW-DF2 missed our pass mark (0.2 eV and 25%, with differences under 50% off and 85% right in sign). Trends between faces are barely tested. No measured case had a halogen, a precursor or a large ligand, or was on Mo or a compound.", "A random 75 early fragments were searched again, about three times as hard and from another seed. In rev-vdW-DF2 that found a state over 0.1 eV lower (3% of a mean formation energy) in 6 of them, by at most 0.8 eV. The larger ones among them had had about 50 to 65 starts on PET-MAD, where later ones have 112."], "adsorption_energy_eV": {"reaction": "SiHBr3(g) → SiHBr3*", "rev-vdW-DF2": -0.51, "r²SCAN+rVV10": -0.53, "optB88-vdW": -0.62, "RPBE": 0.24, "range": "0.86 eV, 181% of their mean size (0.11 eV without RPBE)", "signs": "differ, but only by RPBE's"}, "formation_energy_eV": {"reaction": "3 HBr(g) + SiH4(g) → SiHBr3* + 3 H2(g)", "rev-vdW-DF2": -2.8, "r²SCAN+rVV10": -2.93, "optB88-vdW": -2.98, "RPBE": -1.82, "range": "1.16 eV, 44% of their mean size (0.18 eV without RPBE)", "signs": "agree"}, "desorption": {"about": "Whole, by detailed balance with an ideal gas, assuming that every collision sticks with no barrier, on 15 sites a nm². It may react sooner. The adsorbate's atoms vibrate harmonically on a rigid slab, with imaginary modes and those under 50 cm⁻¹ raised to that, which understates the entropy of what is loosely bound.", "°C": [200, 300, 400], "rev-vdW-DF2_zero_point_change_on_adsorbing_eV": 0.02, "free_energy_of_adsorption_at_10_Pa_eV": {"rev-vdW-DF2": [0.78, 1.04, 1.29], "r²SCAN+rVV10": [0.76, 1.02, 1.27], "optB88-vdW": [0.67, 0.92, 1.17]}, "log10_rate_constant_per_s": {"rev-vdW-DF2": [12.0, 12.8, 13.2], "r²SCAN+rVV10": [11.8, 12.6, 13.1], "optB88-vdW": [10.8, 11.8, 12.4], "range": [1.2, 1.0, 0.8]}, "unbound_at_this_structure_or_too_weakly_bound_for_a_rate_in": ["RPBE"]}, "in_rev-vdW-DF2": {"bonded": "no bond to the slab", "bonds_to_the_slab_Å": "none, and the nearest contact is 3.43 Å", "own_bonds_Å": {"Br1–Si2": 2.23, "Si2–H3": 1.48, "Si2–Br4": 2.22, "Si2–Br5": 2.22}, "bader_charge_e": -0.02, "bader_charges_e": {"Br1": -0.64, "Si2": 2.53, "H3": -0.61, "Br4": -0.65, "Br5": -0.65}, "work_function_eV": {"clean": 4.58, "with_it": 4.24}, "largest_move_of_a_slab_atom_Å": 0.04, "wavenumbers_cm-1": "6 11 15 30 31 35 99 101 156 337 438 447 725 730 2209", "structure_Å": "Br1 0.00 0.00 3.28; Si2 2.00 0.77 3.87; H3 2.15 0.62 5.33; Br4 2.16 2.92 3.34; Br5 3.58 -0.40 2.83"}, "run_times": ["a search for a fragment's poses with the learned potential PET-MAD (89 atoms): 687 s on 16 vCPUs (AMD EPYC).", "relaxations with a learned potential, and not DFT (89 atoms): 18 s on one shared H100.", "rev-vdW-DF2 relaxation of a slab, 6 runs (84 to 89 atoms): 23 to 243 s each on 16 vCPUs (AMD EPYC).", "rev-vdW-DF2 single point on a slab, with a search for lower electronic states, 3 runs (84 to 89 atoms): 18 to 256 s each on 16 vCPUs (AMD EPYC).", "r²SCAN+rVV10 single point on a slab, with a search for lower electronic states, 2 runs (84 to 89 atoms): 123 to 145 s each on 16 vCPUs (AMD EPYC).", "optB88-vdW single point on a slab, with a search for lower electronic states, 2 runs (84 to 89 atoms): 34 to 48 s each on 16 vCPUs (AMD EPYC).", "RPBE single point on a slab, with a search for lower electronic states, 2 runs (84 to 89 atoms): 23 to 40 s each on 16 vCPUs (AMD EPYC).", "rev-vdW-DF2 force constants of an adsorbate by finite differences in the DFT code (89 atoms): 446 s on 16 vCPUs (AMD EPYC)."]}